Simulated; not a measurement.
{"formula": "Ti2NbRu3", "space_group": "P4/mmm", "property": "optical response and colour of a metal", "method": {"name": "r²SCAN", "program": "dft", "known_error": "In our tests on 21 metals, its reflectance near 633 nm missed the measured one by 4 percentage points in the median, but by 19 to 28 in copper, TiN and AuAl₂, and in an earlier test by 38 in VN."}, "notes": ["The spectrum is that of independent particles, without local fields or spin–orbit coupling. The free electrons' damping isn't calculated, but taken as 0.1 eV. The transitions between bands are smeared by 0.1 eV, and their lifetimes, which would smooth peaks and dips, are left out.", "A reflectance is a flat surface's at normal incidence, and the colour is that of its mirror reflection in daylight. They and ε are means over polarisations. The film is free-standing and has that mean ε, and the sunlight is AM1.5G. The sphere is far smaller than the wavelength, and a value for a range is a mean over photon energy.", "The lowest plasmon is taken as the first energy at which ε₁ rises through zero with an ε₂ under 2, or under 5 if that zero is sharp. The strongest peak of energy loss can lie far higher. Over 8 eV ε₁ often grazes zero, so the plasmon can be many eV wide, and another zero could have counted. Its energy hasn't been tested against measurement."], "values": {"unscreened_plasma_energy_of_free_electrons_eV": 4.0, "least_unscreened_plasma_energy_over_polarisations_eV": 2.8, "polarisation_of_plasmon_and_onset": "across c", "lowest_plasmon_eV": 10.82, "interband_onset_eV": null, "reflectance_percent": {"450 nm": 63, "550 nm": 58, "633 nm": 56, "650 nm": 56}, "permittivity_at_633_nm": {"ε1": 19, "ε2": 30}, "interband_ε2": {"0.5 eV": 63, "0.75 eV": 57, "1 eV": 33, "1.25 eV": 23, "1.5 eV": 24, "2 eV": 30, "3 eV": 30, "5 eV": 16}, "colour_CIELAB": {"L*": 81, "a*": -1, "b*": -4, "C*": 4}, "sunlight_absorbed_by_an_opaque_piece_percent": 41, "daylight_through_a_10_nm_film_percent": 11, "width_of_hyperbolic_range_eV": 0.0, "absorption_of_a_small_sphere_in_water_um2_per_um3": {"400 to 700 nm": 6.6, "700 to 1350 nm": 3.9}, "mean_interband_ε2_from_800_to_2500_nm": 39}, "structure": {"cell": {"a": 3.083, "c": 9.369}, "sites": [["Ti", "2g", 0, 0, 0.3371], ["Nb", "1a", 0, 0, 0], ["Ru", "1d", 0.5, 0.5, 0.5], ["Ru", "2h", 0.5, 0.5, 0.1766]], "relaxed_in": "r²SCAN", "starting_structure": "a calculated one from the Alexandria database"}, "ground_state": {"method": "r²SCAN", "program": "dft", "energy_above_hull_meV_per_atom": 16, "magnetic_order": "none"}, "notes_on_the_results": {"notes": ["The free electrons' plasma energy is 4.00 eV (4.5 across c and 2.8 along c). The plasmon is given for light polarised across c, where the crystal conducts best. That polarisation's ε₁ first rises through zero at 1.08 eV, but with an ε₂ of 28 that is too damped to count as a plasmon. The lowest zero that is sharp, or has little loss, is the plasmon at 10.82 eV.", "Up to 8 eV, the mean ε₂ of the transitions between bands has a local peak of 40 at 2.6 eV. For light polarised across c, the ε₂ of the transitions between bands is already over 1 at 0.3 eV, the lowest energy that is looked at, so no onset is given. A clear window, in which it stays under 1 just above the plasmon, is looked for only where the plasmon lies under 5 eV.", "The absorption of a small sphere of it in water has no strong, clear peak between 0.5 and 5 eV, but rises to 27 μm² per μm³ by 5 eV. The sphere's plasmon needs ε₁ near −3.5 and a small ε₂.", "From 0.3 eV, the lowest energy that is looked at, to 0.63 eV, ε₁ is negative for one polarisation and positive for another, and that is the widest of several such stretches. But to count as hyperbolic it has to be larger in size than ε₂ in both, and no such range is 0.05 eV wide. Within that stretch it comes nearest at 0.44 eV, where ε is −60 + 74i across c and 42 + 94i along c."]}, "run_times": {"this_property": ["r²SCAN single point with independent-particle optics (6 atoms, 726 k-points, 363-point k-mesh for the optics, 102 bands, k·p interpolation between the k-points): 67 s on 4 vCPUs (AMD EPYC)."]}}